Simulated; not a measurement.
{"formula": "Sr(OH)Cl", "space_group": "P6_3mc", "property": "Seebeck coefficient against doping and temperature", "of": {"carriers": "electrons"}, "method": {"name": "Boltzmann equation at a constant relaxation time, on HSE06's bands with spin–orbit coupling, as our own script fitted them to its levels and r²SCAN's", "program": "The DFT code and BoltzTraP2 26.3.1", "known_error": "In our only tests with gaps over 1 eV in r²SCAN, on three oxides and TiCoSb, whose gaps reach 2.2 eV, it fell short of all 14 measured coefficients, typically by a third. Our checks add no k-points between the lines that a note describes, so a value can occasionally be off by several times what they show, above all where many bands cross near an edge, as in a supercell."}, "notes": ["Each mass is that of one parabolic band with as many electrons and the same conductivity or Seebeck coefficient.", "The values without an axis are for grains of all orientations side by side.", "While one sign of carrier conducts, the coefficient depends on how the relaxation time changes with energy, and not on its length. The second set of values has scattering in proportion to the density of states, which in doped crystals missed measurements by more, nearly always falling short, and sometimes had the wrong sign.", "The highest power factor is sought among the dopings of 10¹⁷ to 10²¹ per cm³ that give the coefficient the carriers' own sign, and leave the Fermi level within 0.5 eV of the gap.", "Doping only moves the Fermi level in the static crystal's bands, which is crude at 10²¹ per cm³. Phonon drag and polarons are left out, and whether the crystal can be so doped or so heated isn't calculated.", "The remaining notes are on the crystal's structure and ground state.", "The gap in r²SCAN is typically 20 to 30% too narrow, by our tests."], "caution": "Some of these results are doubtful; see the notes after them.", "values": {"net_doping_per_cm3": [1e+18, 1e+19, 1e+20, 1e+21], "seebeck_coefficient_microvolt_per_K": {"300 K": [-380, -192, -57, null], "600 K": [-470, -275, -107, null], "900 K": [-523, -327, -147, null]}, "seebeck_coefficient_with_scattering_by_density_of_states_microvolt_per_K": {"300 K": [-336, -152, -36, null], "600 K": [-423, -230, -73, null], "900 K": [-474, -279, -105, null]}, "seebeck_coefficient_by_axis_microvolt_per_K": {"a": {"300 K": [-380, -192, -57, null], "600 K": [-470, -275, -107, null], "900 K": [-523, -327, -147, null]}, "c": {"300 K": [-380, -192, -57, null], "600 K": [-470, -275, -107, null], "900 K": [-523, -327, -147, null]}}, "conductivity_over_relaxation_time_1e18_per_ohm_m_s": {"300 K": [0.067, 0.67, 6.4, null], "600 K": [0.065, 0.65, 6.3, null], "900 K": [0.064, 0.63, 6.1, null]}, "conductivity_over_relaxation_time_by_axis_1e18_per_ohm_m_s": {"a": {"300 K": [0.067, 0.67, 6.4, null], "600 K": [0.066, 0.66, 6.3, null], "900 K": [0.064, 0.64, 6.2, null]}, "c": {"300 K": [0.066, 0.66, 6.3, null], "600 K": [0.064, 0.64, 6.2, null], "900 K": [0.063, 0.62, 6.0, null]}}, "fermi_level_above_the_conduction_band_bottom_eV": {"300 K": [-0.05, 0.02, 0.18, null], "600 K": [-0.15, -0.02, 0.17, null], "900 K": [-0.28, -0.09, 0.15, null]}, "conductivity_mass_in_electron_masses": {"300 K": [0.42, 0.42, 0.44, null], "600 K": [0.43, 0.43, 0.45, null], "900 K": [0.44, 0.44, 0.46, null]}, "seebeck_mass_in_electron_masses": {"300 K": [0.41, 0.42, 0.42, null], "600 K": [0.42, 0.42, 0.42, null], "900 K": [0.42, 0.42, 0.43, null]}, "highest_power_factor_over_relaxation_time_1e10_W_per_m_K2_s": {"300 K": 2.7, "600 K": 7.4, "900 K": 13}, "doping_at_that_power_factor_per_cm3": {"300 K": 2e+19, "600 K": 7e+19, "900 K": 1e+20}, "seebeck_coefficient_at_that_power_factor_microvolt_per_K": {"300 K": -135, "600 K": -133, "900 K": -134}, "gap_of_these_bands_eV": 6.55}, "structure": {"cell": {"a": 4.152, "c": 9.944}, "sites": [["Sr", "2b", "1/3", "2/3", 0], ["O", "2a", 0, 0, 0.066], ["H", "2a", 0, 0, 0.1631], ["Cl", "2b", "1/3", "2/3", 0.3124]], "relaxed_in": "r²SCAN", "starting_structure": "a calculated one from the Materials Project"}, "ground_state": {"method": "r²SCAN", "program": "dft", "energy_above_hull_meV_per_atom": 0, "magnetic_order": "none"}, "notes_on_the_results": {"notes": ["The bands are r²SCAN's, corrected by a fit to HSE06's own levels at 58 k-points. Near the edges the fit misses a point that is left out of it by about 3 meV, on average.", "The bands have a gap of 6.55 eV, against a gap of 5.69 eV in r²SCAN with spin–orbit coupling.", "Within 0.3 eV of their bottom, the conduction bands have minima at Γ (one valley).", "The sums count the calculated bands' states within 1.2 eV of the band edges, with BoltzTraP2's limit on the Fermi function's argument (fd._FD_XMAX) set to 60. For the second set, our script finds the mean squared velocity at each energy in bins of 0.005 meV, on up to eight randomly shifted k-meshes.", "BoltzTraP2 interpolated the bands from 153 k-points that symmetry leaves distinct, and misses further points near the edges by about 1 meV. The crystal's lattice planes lie up to 9.9 Å apart, so each k-point near a band edge was put on a line of 16 across the zone, at right angles to those planes. As a check, the sums were repeated with lines of half as many, and with a Fourier series that is smoother from one line to the next, each time with other random shifts. That changes the given tables of Seebeck coefficients and conductivities by 2% or less, with a coefficient's size taken as at least 86 μV/K and at most 500.", "A null Seebeck coefficient at one doping is where the Fermi level would lie over 0.5 eV beyond the gap, which wasn't calculated."]}, "run_times": {"this_property": ["r²SCAN+SOC single point with band energies, 2 runs (8 atoms, 108 k-points): 11 s (bands at 67 k-points) and 22 s (bands at 36 k-points) on 16 vCPUs (Intel Xeon).", "r²SCAN+SOC single point with band energies, 3 runs (8 atoms, 108 k-points): from 9 s (bands at 10 k-points) to 20 s (bands at 3 k-points) on 4 vCPUs, summing to 45 s.", "Gaussian-process model of a hybrid's correction to the bands, 3 runs: 1 to 2 s each on 4 vCPUs (AMD EPYC), summing to 5 s.", "HSE06+SOC single point with band energies, 2 runs (8 atoms, 50 k-points, light settings): 2.4 min (bands at 28 k-points) and 3.1 min (bands at 20 k-points) on 16 vCPUs (Intel Xeon).", "r²SCAN+SOC single point with band energies (8 atoms, 108 k-points, bands at 106 k-points): 16 s on 16 vCPUs (Intel Xeon).", "BoltzTraP2, band interpolation and Boltzmann transport, 3 runs (8 atoms, 22 bands): from 52 s (153 irreducible k-points) to 63 s (93 irreducible k-points) on 4 vCPUs (AMD EPYC), summing to 2.9 min.", "BoltzTraP2, band interpolation and search for valleys (8 atoms, 22 bands, 53 irreducible k-points): 5 s on 4 vCPUs (AMD EPYC).", "Together these used 1.9 vCPU-hours."]}}